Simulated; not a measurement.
{"formula": "CsKCN2", "space_group": "Cm", "property": "orbital make-up of the electronic states", "method": {"name": "r²SCAN, with Löwdin's projections of the states", "program": "our DFT code", "known_error": "In our tests on 61 crystals, our DFT code and VASP agreed within 0.05 eV on a centre and 1 point on a share nine times in ten, but another choice of orbitals often changes a share by 10 to 60% of itself, and typically moves a centre by 0.1 eV, or by 0.3 for an early metal's d and 0.7 for a metal's p."}, "notes": ["Our DFT code projects the states on free atoms' orbitals, made orthogonal by Löwdin's method, and our own script averages over energy, so counts and shares are approximate.", "A shell's centre is the mean energy of the middle 80% of its filled states, over all its element's atoms, and its marks are the means around their 10% and 90% points. Its count includes its share of the bonds, so a formally empty shell has one too.", "What a shell has below the lowest energy that is counted, as in the 2s bands of N, O and F, is left out, so its count can be short.", "Energies are from the valence-band top, and states are counted down to −12 eV, or −17 for Cs 5p and K 3p. A shell may have gaps between its marks, so its centre is a mean and needn't be a level. Weight in a distant band can pull a mark far out, and the centre too.", "The shares of the highest filled and the lowest empty state are means over any states that are degenerate with them. Those within 0.3 eV can differ, since a flatter band nearby can outweigh that state.", "The empty d shell of Cs isn't projected on, so the other atoms' shares take in part of that weight.", "These states are calculated without spin–orbit coupling, which would split Cs 5p.", "The remaining notes are on the crystal's structure and ground state.", "The gap in r²SCAN is typically 20 to 30% too narrow, by our tests."], "caution": "Some of these results are doubtful; see the notes after them.", "values": {"filled_shells": {"Cs 5p": {"electrons_per_atom": 5.9, "centre_eV": -8.17, "lower_mark_eV": -8.4, "upper_mark_eV": -6.9}, "K 3p": {"electrons_per_atom": 6.0, "centre_eV": -13.92, "lower_mark_eV": -14.0, "upper_mark_eV": -13.9}, "C 2p": {"electrons_per_atom": 2.0, "centre_eV": -4.26, "lower_mark_eV": -5.2, "upper_mark_eV": -4.0}, "N 2p": {"electrons_per_atom": 4.1, "centre_eV": -2.45, "lower_mark_eV": -5.0, "upper_mark_eV": -0.2}}, "shares_within_0.3_eV_of_the_valence_band_top_percent": {"N 2p": 95, "the rest": 5}, "shares_within_0.3_eV_of_the_conduction_band_bottom_percent": {"C 2p": 1, "N 2p": 1, "the rest": 98}, "shares_of_the_highest_filled_state_percent": {"N 2p": 94, "the rest": 6}, "shares_of_the_lowest_empty_state_percent": {"N 2p": 1, "the rest": 99}}, "structure": {"cell": {"a": 6.408, "b": 6.097, "c": 5.881, "beta": 107.32}, "sites": [["Cs", "2a", 0, 0, 0], ["K", "2a", 0.3715, 0, 0.5746], ["C", "2a", 0.6486, 0, 0.2689], ["N", "2a", 0.5093, 0, 0.0721], ["N", "2a", 0.7888, 0, 0.4666]], "relaxed_in": "r²SCAN", "starting_structure": "a calculated one from the Open Quantum Materials Database"}, "ground_state": {"method": "r²SCAN", "program": "our DFT code", "energy_above_hull_meV_per_atom": 38, "magnetic_order": "none"}, "notes_on_the_results": {"notes": ["The highest energy at which Cs 5p holds most of the states is −7.78 eV, and the next band begins 2.65 eV above that. The highest energy at which K 3p holds most of the states is −13.83 eV, and the next band begins 5.25 eV above that.", "The rest of the states lies in shells that aren't named, such as most elements' outer s, or in no orbital, as between the atoms. At the conduction-band bottom it is so large that the named shells are a poor description. Most metals' empty p shells aren't projected on, so their neighbours' counts and shares take in part of that weight."]}, "run_times": {"this_property": ["Our DFT code, r²SCAN single point with density of states (5 atoms, 180 k-points, 1,690-point k-mesh for the density of states): 14 s on 16 vCPUs (Intel Xeon)."]}}